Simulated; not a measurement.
{"formula": "Cd2As3I", "space_group": "C2/c", "property": "refractive index and optical absorption", "method": {"name": "r²SCAN+rVV10 by independent particles, moved to HSE06's gap, without excitons, local fields, phonons or spin–orbit coupling", "program": "dft", "known_error": "In our tests on 54 crystals with direct gaps over 1.2 eV, it missed the refractive index measured below the gap by 3% on average, while Abbe numbers were about a quarter too high, and absorption near the edge was often only half the measured."}, "notes": ["If p, d or f levels of I form a band edge, spin–orbit coupling mixes them, which can shrink the spread between polarisations.", "The onsets share the error of HSE06's gap. In our tests on 150 semiconductors to which it gave 1 to 4 eV, HSE06 missed the measured gap by 0.3 eV on average, and was up to about 1 eV too narrow in ionic ones.", "Coordinates of k are in the reciprocal axes of the conventional cell.", "The remaining notes are on the crystal's structure and ground state.", "The gap in r²SCAN+rVV10 is typically 20 to 30% too narrow, by our tests."], "caution": "Some of these results are doubtful; see the notes after them.", "structure": {"cell": {"a": 8.469, "b": 9.619, "c": 7.98, "beta": 100.77}, "sites": [["Cd", "8f", 0.2452, 0.1444, 0.2917], ["As", "4e", 0, 0.7903, 0.25], ["As", "8f", 0.1242, 0.0476, 0.9703], ["I", "4e", 0, 0.3733, 0.25]], "relaxed_in": "r²SCAN+rVV10", "starting_structure": "a measured one from the Crystallography Open Database"}, "values": {"refractive_index_at_long_wavelengths": 3.14, "electronic_permittivity": 9.84, "refractive_index_at_589_nm": 3.87, "refractive_index_at_589_nm_by_polarisation": {"along b": 3.67, "perpendicular to the bc plane": 3.8, "along c": 4.15}, "birefringence_at_long_wavelengths": 0.101, "birefringence_at_589_nm": 0.486, "abbe_number": null, "onset_of_direct_absorption_at_1_per_μm_eV": 1.87, "onset_above_band_gap_eV": 0.43, "onset_of_direct_absorption_at_10_per_μm_eV": 2.21, "direct_absorption_at_589_nm_per_μm": 7.6, "efficiency_of_an_ideal_solar_cell_0.5_μm_thick_by_direct_absorption_percent": 18.4}, "ground_state": {"method": "r²SCAN+rVV10", "program": "dft", "energy_above_hull_meV_per_atom": 0, "magnetic_order": "none"}, "notes_on_the_results": {"notes": ["Every transition is moved up by 0.35 eV, which makes the least direct gap 1.84 eV, as in HSE06. The band gap in HSE06 is 1.44 eV, and without phonons nothing is absorbed between the two.", "The transition across r²SCAN+rVV10's least direct gap, at a point near k = (0, 0.46, 0), is allowed: its Kane energy 2|p|²/m is 1.39 eV, as a mean over polarisations.", "Some polarisation reaches 1 per μm at 1.84 eV, and at 1.98 eV all of them do, a spread of 0.14 eV. The first polarisation lies at 46° from c and the last along b, 90° apart.", "Up to 9 eV, the mean ε₂, smoothed, has a peak of 13 at 4.6 eV.", "Light of 589 nm lies above the direct gap, so the index there is the real part of a complex one, which we haven't tested and which can change fast with the wavelength. The mean index rises by 0.2103 from 656 to 486 nm, for an Abbe number of 13.7, which doesn't count, since the crystal absorbs at or near those wavelengths.", "Sunlight (AM1.5G) offers 31.1 mA/cm² above the band gap of 1.44 eV, of which a film 500 nm thick on a mirror, with no reflection at its front, absorbs 17.7 by direct transitions. With only the radiative loss of a perfect absorber with that gap, a film's efficiency would be 18.4%. With so indirect a gap a real film also absorbs with a phonon's help, as silicon does, and could be far more efficient."]}, "run_times": {"this_property": ["HSE06 single point with band energies (12 atoms, 63 k-points, bands at 8 k-points): 68 s on 16 vCPUs (AMD EPYC).", "r²SCAN+rVV10 single point with independent-particle optics, 2 runs (12 atoms, 60 k-points): 49 s (1 k-point for the optics, 19 empty bands) and 18 min (58 empty bands) on 4 vCPUs (AMD EPYC).", "Together these used 94 vCPU-minutes."]}}